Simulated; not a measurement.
{"formula": "Sc8C3O4N", "space_group": "R-3m", "property": "orbital make-up of the electronic states", "method": {"name": "r²SCAN, with Löwdin's projections of the states", "program": "our DFT code", "known_error": "In our tests on 61 crystals, our DFT code and VASP agreed within 0.05 eV on a centre and 1 point on a share nine times in ten, but another choice of orbitals often changes a share by 10 to 60% of itself, and typically moves a centre by 0.1 eV, or by 0.3 for an early metal's d and 0.7 for a metal's p."}, "notes": ["Our DFT code projects the states on free atoms' orbitals, made orthogonal by Löwdin's method, and our own script averages over energy, so counts and shares are approximate.", "A shell's centre is the mean energy of the middle 80% of its filled states, over all its element's atoms, and its marks are the means around their 10% and 90% points. Its count includes its share of the bonds, so a formally empty shell has one too.", "What a shell has below the lowest energy that is counted, as in the 2s bands of N, O and F, is left out, so its count can be short.", "Energies are from the Fermi level, and states are counted down to −12 eV. A shell may have gaps between its marks, so its centre is a mean and needn't be a level. Weight in a distant band can pull a mark far out, and the centre too.", "Densities of states are of both spins, and are converged to about 5%, except beside narrow peaks and in dips. Those at the Fermi level are averaged over about 0.1 eV, so beside a steep edge they take in its tail.", "The rest of the states lies in shells that aren't named, such as most elements' outer s, or in no orbital, as between the atoms. Most metals' empty p shells aren't projected on, so their neighbours' counts and shares take in part of that weight.", "The d shell of Sc is wide enough to take in part of the neighbours' states, so its weight in the filled states and at the Fermi level can be too high."], "values": {"filled_shells": {"Sc 3d": {"electrons_per_atom": 1.6, "centre_eV": -3.68, "lower_mark_eV": -7.9, "upper_mark_eV": -1.2}, "C 2p": {"electrons_per_atom": 3.5, "centre_eV": -2.42, "lower_mark_eV": -3.7, "upper_mark_eV": -1.6}, "O 2p": {"electrons_per_atom": 5.0, "centre_eV": -5.94, "lower_mark_eV": -6.7, "upper_mark_eV": -4.8}, "N 2p": {"electrons_per_atom": 4.3, "centre_eV": -4.02, "lower_mark_eV": -4.8, "upper_mark_eV": -3.0}}, "states_at_the_fermi_level_per_eV_per_atom": 0.13, "mean_states_per_eV_per_atom_in_ranges_from_the_fermi_level": {"−1.5 to 0 eV": 0.09, "−0.3 to 0 eV": 0.11, "0 to 0.3 eV": 0.15, "0 to 1.5 eV": 0.26}, "shares_at_the_fermi_level_percent": {"Sc 3d": 87, "C 2p": 6, "O 2p": 4, "N 2p": 1, "the rest": 2}, "states_at_the_fermi_level_per_eV_per_atom_of_its_element": {"Sc 3d": 0.22, "C 2p": 0.04, "O 2p": 0.022, "N 2p": 0.021}}, "structure": {"cell": {"a": 6.427, "c": 15.742}, "sites": [["Sc", "6c", 0, 0, 0.2475], ["Sc", "18h", 0.166, 0.834, 0.0872], ["C", "9d", 0.5, 0, 0.5], ["O", "3a", 0, 0, 0], ["O", "9e", 0.5, 0, 0], ["N", "3b", 0, 0, 0.5]], "relaxed_in": "r²SCAN", "starting_structure": "a calculated one from the Alexandria database"}, "ground_state": {"method": "r²SCAN", "program": "our DFT code", "energy_above_hull_meV_per_atom": 2, "magnetic_order": "none"}, "notes_on_the_results": {"notes": ["Within 1.5 eV of the Fermi level the density of states, per eV and atom and averaged over about 0.1 eV, is highest (0.39) at the upper end of that range. Within 1.5 eV of the Fermi level it is lowest (0.010) at −0.95 eV."]}, "run_times": {"this_property": ["Our DFT code, r²SCAN single point with density of states (16 atoms, 7×7×7 k-mesh, 13×13×13 k-mesh for the density of states): 21 s on 16 vCPUs (AMD EPYC)."]}}